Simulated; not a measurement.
{"formula": "NaSmGeO4", "space_group": "Pnma", "property": "lattice thermal conductivity", "of": {"temperature_K": 600}, "method": {"name": "the phonons' Boltzmann equation with three-phonon, four-phonon and isotope scattering, and wave-like tunnelling between branches, on forces from r²SCAN", "program": "Our DFT code, phono3py 4.13 and FourPhonon 1.3, with our own scripts for the force constants", "known_error": "In our test of r²SCAN near 300 K on 7 crystals with such strongly damped phonons, it was typically a factor of 1.4 from the measured value, and mostly too low."}, "notes": ["The crystal is taken as perfectly ordered, and any mixing of its elements on one kind of site, as in a solid solution, would usually lower the conductivity, and greatly if their masses differ widely.", "The conductivity is a mean over directions, for the perfect lattice as it is at 0 K, whether or not that survives to this temperature.", "The force constants were fitted to the forces in 50 randomly displaced supercells, with Born charges found by perturbation theory in our DFT code with r²SCAN.", "The strongest bonds set the cubic forces' share, which says little of a loosely held atom.", "The carriers' medians are weighted by the heat that each mode carries, and that of the free path needn't be the product of the other two. These medians follow whichever modes still carry the heat, so more scattering can raise them.", "Branches are counted from the lowest at each wavevector.", "The phonons' mesh has 189 wavevectors, and a listed mode's share of the heat is that of all its equivalent wavevectors together. The modes nearest Γ also stand for the longer waves that the mesh misses, so their shares, and those of the lowest frequencies, depend on the mesh.", "Tunnelling between branches is in the conductivity, and is left out of the shares of the heat and of the medians.", "The 4f levels of Sm, which scatter phonons and hold heat in a real crystal, are left out.", "An element's sites are numbered in the order in which the structure lists them.", "Wavevectors q are in the reciprocal axes of the conventional cell.", "Our tests of these vibrations against measurement had no crystal with a partly filled 4f shell in the core.", "The remaining notes are on the crystal's structure and ground state.", "Sm is calculated as trivalent, with its 4f electrons held in the core, so their moment and levels are left out. Its PAW file is pslibrary's, regenerated with an added f projector that was set by agreement with VASP.", "Sm's empty 4f level may really lie below the conduction band, and narrow the gap.", "The gap in r²SCAN is usually too narrow, unless a real 4f level lies inside it."], "caution": "Some of these results are doubtful; see the notes after them.", "structure": {"cell": {"a": 11.617, "b": 6.585, "c": 5.307}, "sites": [["Na", "4a", 0, 0, 0], ["Sm", "4c", 0.2214, 0.25, 0.5008], ["Ge", "4c", 0.4053, 0.25, 0.0615], ["O", "4c", 0.0444, 0.25, 0.3147], ["O", "4c", 0.393, 0.25, 0.7366], ["O", "8d", 0.1699, 0.5456, 0.7102]], "relaxed_in": "r²SCAN", "starting_structure": "a calculated one from the Materials Project"}, "values": {"conductivity_W_per_m_K": 1.9, "conductivity_by_axis_W_per_m_K": {"a": 1.7, "b": 2.3, "c": 1.8}, "isotopically_pure_conductivity_W_per_m_K": 1.9, "conductivity_in_100_nm_grains_W_per_m_K": 1.6, "conductivity_by_axis_within_one_100_nm_grain_W_per_m_K": {"a": 1.5, "b": 2.0, "c": 1.5}, "frequency_below_which_heat_is_carried_in_100_nm_grains_cm-1": {"50%": 61, "90%": 241}, "percent_of_heat_by_the_lowest_three_branches_in_100_nm_grains": 57, "lattice_thermal_diffusivity_mm2_per_s": 0.72, "isochoric_heat_capacity_MJ_per_m3_K": 2.66, "heat_carriers": {"median_free_path_nm": 11, "median_speed_km_per_s": 2.6, "median_lifetime_ps": 4.5, "percent_of_heat_capacity_that_carries_half_the_heat": 0.85}, "frequency_below_which_heat_is_carried_cm-1": {"50%": 51, "90%": 168}, "percent_of_heat_by_frequency_cm-1": {"0 to 50": 44, "50 to 100": 37, "100 to 150": 8, "150 to 200": 2, "200 to 250": 1, "250 to 300": 1, "300 to 350": 0, "350 to 400": 1, "400 to 450": 1, "450 to 500": 1, "over 500": 5}, "percent_of_heat_by_branch": {"1": 23, "2": 29, "3": 12, "4": 7, "5": 6, "6": 2, "7 to 84": 22}, "modes_that_carry_the_most_heat": [{"branch": 2, "at": "q = (0, 1/7, 1/9)", "equivalent_wavevectors": 4, "frequency_cm-1": 29, "speed_km_per_s": 2.8, "lifetime_ps": 27, "percent_of_heat": 4.3}, {"branch": 3, "at": "q = (0, 1/7, 0)", "equivalent_wavevectors": 2, "frequency_cm-1": 39, "speed_km_per_s": 5.2, "lifetime_ps": 12, "percent_of_heat": 3.8}, {"branch": 2, "at": "q = (1/3, 0, 1/9)", "equivalent_wavevectors": 4, "frequency_cm-1": 33, "speed_km_per_s": 2.7, "lifetime_ps": 20, "percent_of_heat": 3.6}, {"branch": 1, "at": "q = (1/3, 1/7, 1/9)", "equivalent_wavevectors": 8, "frequency_cm-1": 38, "speed_km_per_s": 2.6, "lifetime_ps": 9.8, "percent_of_heat": 2.9}, {"branch": 1, "at": "q = (1/3, 1/7, 0)", "equivalent_wavevectors": 4, "frequency_cm-1": 33, "speed_km_per_s": 2.7, "lifetime_ps": 16, "percent_of_heat": 2.9}, {"branch": 2, "at": "q = (1/3, 1/7, 1/9)", "equivalent_wavevectors": 8, "frequency_cm-1": 39, "speed_km_per_s": 2.7, "lifetime_ps": 9.1, "percent_of_heat": 2.8}, {"branch": 3, "at": "q = (0, 0, 1/9)", "equivalent_wavevectors": 2, "frequency_cm-1": 36, "speed_km_per_s": 5.0, "lifetime_ps": 10, "percent_of_heat": 2.8}, {"branch": 2, "at": "q = (0, 1/7, 0)", "equivalent_wavevectors": 2, "frequency_cm-1": 21, "speed_km_per_s": 2.9, "lifetime_ps": 29, "percent_of_heat": 2.7}], "heat_capacity_weighted_anharmonic_linewidth_percent_of_frequency": 5.4, "cubic_forces_at_classical_thermal_displacements_percent_of_harmonic": 22, "four_phonon_percent_of_heat_carrying_phonons_scattering": 11, "tunnelling_percent_of_conductivity": 22}, "ground_state": {"method": "r²SCAN", "program": "our DFT code", "energy_above_hull_meV_per_atom": 0, "magnetic_order_without_4f_moments": "none"}, "notes_on_the_results": {"notes": ["The conductivity would be 11% higher without four-phonon scattering, and unchanged in the relaxation-time approximation.", "Our own correction for the longest sound waves, which phono3py's mesh samples poorly, gives 12% of the conductivity.", "The grains' walls are taken to scatter every phonon. The conductivity in grains includes 0.42 W/(m K) of tunnelling, which was calculated again with the walls' scattering added to the modes' widths. The values by axis within one grain include tunnelling.", "Tunnelling isn't calculated again for the mean values without four-phonon scattering and with one isotope of each element, but is held at 0.42 W/(m K).", "By the fitted force constants, the lowest optical mode at Γ is 60 cm⁻¹, moving the atoms mostly along b, with 74% of its kinetic energy on Sm, 16% on Ge and 11% on O; and the lowest mode of the waves that double the cell, at q = (1/2, 0, 0), is 39 cm⁻¹, moving the atoms mostly along b, with 55% of its kinetic energy on Sm, 21% on Ge and 17% on O (10% on O3). Under 40 cm⁻¹ the fit can be off by tens of cm⁻¹, and can hide a weak instability. A mode can be low because its atoms are heavy, so these shares needn't show which atom is held most loosely.", "At 600 K its phonons are strongly damped. Heat then also shifts their frequencies, which is left out, and can change the value by a third or more.", "A separate calculation of its harmonic spectrum, by frozen waves, found no imaginary mode at its own wavevectors."]}, "run_times": {"this_property": ["Drawing of randomly displaced supercells: 2 s on 4 vCPUs (AMD EPYC).", "Our DFT code, r²SCAN single point, 50 runs: from 10 s (84 atoms, 4 k-points) to 39 s (140 atoms, 6 k-points) on 16 vCPUs (AMD EPYC), summing to 14 min.", "Our DFT code, r²SCAN single point, 4 runs (84 atoms, 2 k-points): 21 s each on 4 vCPUs (AMD EPYC), summing to 84 s.", "Our DFT code, r²SCAN DFPT permittivity and Born charges with their ground state (28 atoms, 24 k-points, 96-point k-mesh for the field's response in a reduced basis): 4.4 min on 16 vCPUs (AMD EPYC).", "phono3py and FourPhonon, phonon Boltzmann transport with three-phonon scattering and randomly sampled four-phonon processes, after a fit of force constants to given forces (28 atoms, 189 three-phonon q-points): 5.8 min on 16 vCPUs (Intel Xeon).", "Together these used 6.5 vCPU-hours."]}}